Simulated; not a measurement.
{"formula": "Mo2IrPd", "space_group": "Pmm2", "property": "plasma frequency and Fermi velocity", "method": {"name": "r²SCAN", "program": "The DFT code and BoltzTraP2 26.3.1", "known_error": "In our tests on 28 metals, its plasma frequencies missed the measured ones by 13% in the median and were mostly too high, most of all in the magnets Fe and FeSn, at 1.7 and 2.6 times the measured."}, "notes": ["BoltzTraP2 interpolated the bands from 540 irreducible k-points. The sums over the Fermi surface are at 300 K, without spin–orbit coupling. The plasma frequency is Drude's, unscreened. All electrons are taken to have one mean free path λ, which isn't calculated. Correlations that make electrons heavier are left out."], "structure": {"cell": {"a": 2.747, "b": 4.435, "c": 4.864}, "sites": [["Mo", "1a", 0, 0, 0], ["Mo", "1b", 0, 0.5, 0.3355], ["Ir", "1c", 0.5, 0, 0.5], ["Pd", "1d", 0.5, 0.5, 0.8374]], "relaxed_in": "r²SCAN", "starting_structure": "a calculated one from the Open Quantum Materials Database"}, "values": {"plasma_frequency_eV": 5.46, "rms_fermi_velocity_1e5_m_per_s": 5.19, "resistivity_times_mean_free_path_1e-16_ohm_m2": 9.07, "lowest_plasma_frequency_eV": 4.5, "highest_plasma_frequency_eV": 6.52, "resistivity_times_mean_free_path_along_best_axis_1e-16_ohm_m2": 6.7, "resistivity_times_mean_free_path_along_worst_axis_1e-16_ohm_m2": 12.1}, "ground_state": {"method": "r²SCAN", "program": "dft", "energy_above_hull_meV_per_atom": 41, "magnetic_order": "none"}, "notes_on_the_results": {"notes": ["The plasma frequency is 6.52 eV along a, 5.17 along b and 4.50 along c, with a root mean square of 5.46. On their own k-mesh, these sums have 0.63 states per eV and atom at the Fermi level.", "The resistivity times λ is 6.70 × 10⁻¹⁶ Ω m² along a, 10.2 along b and 12.1 along c, with a harmonic mean of 9.07."]}, "run_times": {"this_property": ["r²SCAN single point with band energies, 3 runs (4 atoms, 672 k-points): from 20 s (bands at 320 k-points) to 25 s (bands at 208 k-points) on 4 vCPUs (AMD EPYC), summing to 66 s.", "BoltzTraP2, band interpolation and Boltzmann transport, 2 runs (4 atoms, 6 bands): 9 s (208 irreducible k-points) and 10 s (540 irreducible k-points) on 4 vCPUs (AMD EPYC).", "Together these used 5.7 vCPU-minutes."]}}